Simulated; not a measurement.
{"formula": "YTiGe", "space_group": "I4/mmm", "property": "surface energy and work function", "of": {"face": "(1 0 1)", "terminations": ["Ge, with Ti at 0.48 Å beneath it as cut", "Y, with Ti at 0.69 Å beneath it as cut"]}, "method": {"name": "r²SCAN on a slab", "program": "dft", "known_error": "In our r²SCAN tests on four faces of Fe and Ni, work functions were 0.25 to 1.0 eV too low, and Fe's mean surface energy matched measurement; other magnets' are untested."}, "notes": ["The slab was started in the crystal's magnetic order, and no other was tried at the face.", "The surface stress is rough: in our test on one face of a metal, it went from 0.8 to 1.9 N/m with the mesh and the thickness.", "The moments are sizes, for each element's outermost atoms, however deep those lie. Each is within a sphere whose radius is about 0.4 of its atom's shortest bond, so a change in that bond at the face changes the value by that alone.", "The slab's two sides differ, so its energy and stress are their means, and any pair of numbers is in the order of the terminations.", "The slab is bare and stoichiometric. A learned potential (PET-OMat) chose its cut and starting positions, from which r²SCAN relaxed it, with its middle held. A reconstruction may have been missed, and no other thickness was tried.", "The remaining notes are on the crystal's structure and ground state.", "r²SCAN can give a metal moments that are too large, or that the real one lacks, and can choose the wrong order."], "structure": {"cell": {"a": 4.057, "c": 15.437}, "sites": [["Y", "4e", 0, 0, 0.1745], ["Ti", "4c", 0, 0.5, 0], ["Ge", "4e", 0, 0, 0.378]], "relaxed_in": "r²SCAN", "starting_structure": "a calculated one from the Materials Project", "slab": {"atoms": 18, "thickness_A": 11.8, "surface_cell": {"a": 4.06, "b": 8.23, "gamma": 104.3}}}, "values": {"mean_surface_energy_J_per_m2": 1.78, "work_function_eV": [4.58, 3.46], "mean_tensile_surface_stress_averaged_over_directions_N_per_m": 1.3, "outer_atoms_move_out_from_slab_middle_A": [{"Ge": -0.12}, {"Y": -0.07}], "moment_within_spheres_of_topmost_atoms_μB": [{"Ti": 0.08}, {"Ti": 1.36}], "their_moment_within_spheres_in_the_crystal_μB": [{"Ti": 0.99}, {"Ti": 0.99}]}, "ground_state": {"method": "r²SCAN", "program": "dft", "energy_above_hull_meV_per_atom": 0, "magnetic_order": "ferromagnetic"}, "notes_on_the_results": {"notes": ["The cut breaks 15.4 Y–Ge (2.98 to 3.14 Å), 6.2 Ti–Ge (2.77 Å), 6.2 Ti–Ti (2.87 Å), 6.2 Y–Ti (3.37 Å) and 6.2 Y–Y (3.70 Å) bonds per nm², for the two new faces together.", "Another cut of this face gives 1.78 J/m², as the mean of its two sides.", "Another cut of this face gives 1.78 J/m²."]}, "run_times": {"this_property": ["The learned potential PET-OMat, first guess at the structure, which DFT may not use (6 atoms): 12 s on 4 vCPUs (Intel Xeon).", "The learned potential PET-OMat, screening and relaxations of candidate slabs, 3 runs (at most 96 atoms): from 26 s (1 face) to 1.8 min (12 faces) on 16 vCPUs, summing to 3.1 min.", "r²SCAN relaxation in a fixed cell, 6 runs (spin-polarised, cell with vacuum): from 24 s (12 atoms, 81 k-points, 4 steps) to 17 min (24 atoms, 36 k-points, 9 steps) on 16 vCPUs (Intel Xeon), summing to 36 min.", "r²SCAN single point, 11 runs (spin-polarised): from 16 s (12 atoms, 196 k-points, cell with vacuum) to 8.0 min (24 atoms, 84 k-points, cell with vacuum) on 16 vCPUs (Intel Xeon), summing to 37 min.", "Together these used 20 vCPU-hours.", "These runs were for 6 cuts of its faces together."]}}